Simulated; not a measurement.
{"formula": "CuAu7", "space_group": "Fm-3m", "property": "optical response and colour of a metal", "method": {"name": "r²SCAN", "program": "dft", "known_error": "In our tests on 21 metals, its reflectance near 633 nm missed the measured one by 4 percentage points in the median, but by 19 to 28 in copper, TiN and AuAl₂, and in an earlier test by 38 in VN."}, "notes": ["The spectrum is that of independent particles, without local fields or spin–orbit coupling. The free electrons' damping isn't calculated, but taken as 0.1 eV. The transitions between bands are smeared by 0.1 eV, and their lifetimes, which would smooth peaks and dips, are left out.", "A reflectance is a flat surface's at normal incidence, and the colour is that of its mirror reflection in daylight. They and ε are means over polarisations. The film is free-standing and has that mean ε, and the sunlight is AM1.5G. The sphere is far smaller than the wavelength, and a value for a range is a mean over photon energy.", "r²SCAN puts the filled d bands of Au too high, so any transitions from them begin too low, in a true metal by some tenths of an eV.", "The lowest plasmon is taken as the first energy at which ε₁ rises through zero with an ε₂ under 2, or under 5 if that zero is sharp. The strongest peak of energy loss can lie far higher. Over 8 eV ε₁ often grazes zero, so the plasmon can be many eV wide, and another zero could have counted. Its energy hasn't been tested against measurement."], "values": {"unscreened_plasma_energy_of_free_electrons_eV": 8.34, "lowest_plasmon_eV": 23.05, "interband_onset_eV": null, "reflectance_percent": {"450 nm": 45, "550 nm": 53, "633 nm": 82, "650 nm": 86}, "permittivity_at_633_nm": {"ε1": -8.9, "ε2": 3.2}, "interband_ε2": {"0.5 eV": 16, "0.75 eV": 4.5, "1 eV": 1.9, "1.25 eV": 0.88, "1.5 eV": 0.49, "2 eV": 2.7, "3 eV": 7.7, "5 eV": 4.5}, "plasmonic_quality_−ε1/ε2_at_633_nm": 2.8, "colour_CIELAB": {"L*": 80, "a*": 13, "b*": 12, "C*": 18}, "sunlight_absorbed_by_an_opaque_piece_percent": 21, "daylight_through_a_10_nm_film_percent": 52, "absorption_of_a_small_sphere_in_water_um2_per_um3": {"400 to 700 nm": 32, "700 to 1350 nm": 0.72}, "mean_interband_ε2_from_800_to_2500_nm": 3.3}, "structure": {"cell": {"a": 8.146}, "sites": [["Cu", "4a", 0, 0, 0], ["Au", "4b", 0.5, 0.5, 0.5], ["Au", "24d", 0, 0.25, 0.25]], "relaxed_in": "r²SCAN", "starting_structure": "a calculated one from the Alexandria database"}, "ground_state": {"method": "r²SCAN", "program": "dft", "energy_above_hull_meV_per_atom": 22, "magnetic_order": "none"}, "notes_on_the_results": {"notes": ["The mean ε₁ first rises through zero at 5.16 eV, but with an ε₂ of 4.4 that is too damped to count as a plasmon. With such a loss a zero counts only if its width is under a fifth of its energy, and this one's width is more than that energy. The lowest zero that is sharp, or has little loss, is the plasmon at 23.05 eV.", "Up to 8 eV, the mean ε₂ of the transitions between bands has a local peak of 8.0 at 3.3 eV. It is already over 1 at 0.3 eV, the lowest energy that is looked at, so no onset is given. But it falls under 1 higher up. Counting only energies below 5 eV, it stays there longest from 1.21 eV, and that stretch ends at 1.79 eV. A clear window, in which it stays under 1 just above the plasmon, is looked for only where the plasmon lies under 5 eV.", "The absorption of a small sphere of it in water has no strong, clear peak between 0.5 and 5 eV, but rises to 77 μm² per μm³ by 5 eV. The sphere's plasmon needs ε₁ near −3.5 and a small ε₂."]}, "run_times": {"this_property": ["r²SCAN single point with independent-particle optics (8 atoms, 432 k-points, 119 bands, k·p interpolation between the k-points): 49 s on 4 vCPUs (AMD EPYC)."]}}